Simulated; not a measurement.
{"formula": "PtSnSe", "space_group": "Pca2_1", "property": "lattice thermal conductivity", "of": {"temperature_K": 300}, "method": {"name": "the phonons' Boltzmann equation with three-phonon, four-phonon and isotope scattering, and wave-like tunnelling between branches, on forces from r²SCAN", "program": "The DFT code, phono3py 4.13 and FourPhonon 1.3, with our own scripts for the force constants", "known_error": "In our test of r²SCAN near 300 K on 44 crystals that are bonded in three dimensions, it lay typically 13% above single crystals' measured values and 50% above polycrystals', and one in ten was off by a factor of 2."}, "notes": ["The crystal is taken as perfectly ordered, and any mixing of its elements on one kind of site, as in a solid solution, would usually lower the conductivity, and greatly if their masses differ widely.", "The conductivity is a mean over directions, for the perfect lattice as it is at 0 K, whether or not that survives to this temperature.", "The force constants were fitted to the forces in 118 randomly displaced supercells, with Born charges found by perturbation theory with r²SCAN.", "The strongest bonds set the cubic forces' share, which says little of a loosely held atom.", "The carriers' medians are weighted by the heat that each mode carries, and that of the free path needn't be the product of the other two. These medians follow whichever modes still carry the heat, so more scattering can raise them.", "Branches are counted from the lowest at each wavevector.", "The phonons' mesh has 729 wavevectors, and a listed mode's share of the heat is that of all its equivalent wavevectors together. The modes nearest Γ also stand for the longer waves that the mesh misses, so their shares, and those of the lowest frequencies, depend on the mesh.", "Tunnelling between branches is in the conductivity, and is left out of the shares of the heat and of the medians.", "The grains' walls are taken to scatter every phonon. The values by axis within one grain include tunnelling.", "Wavevectors q are in the reciprocal axes of the conventional cell.", "The values leave out spin–orbit coupling."], "caution": "The crystal's structure or ground state is in some doubt; see the notes after the results.", "structure": {"cell": {"a": 6.319, "b": 6.335, "c": 6.297}, "sites": [["Pt", "4a", 0.0009, 0.2457, 0], ["Sn", "4a", 0.1207, 0.6276, 0.1201], ["Se", "4a", 0.1223, 0.1286, 0.3783]], "relaxed_in": "r²SCAN", "starting_structure": "a calculated one from the Materials Cloud three-dimensional crystals database, as copied in the data set Massive Atomic Diversity"}, "values": {"conductivity_W_per_m_K": 9.8, "conductivity_by_axis_W_per_m_K": {"a": 9.8, "b": 8.5, "c": 11}, "isotopically_pure_conductivity_W_per_m_K": 10, "conductivity_in_100_nm_grains_W_per_m_K": 4.8, "conductivity_by_axis_within_one_100_nm_grain_W_per_m_K": {"a": 4.9, "b": 4.1, "c": 5.5}, "frequency_below_which_heat_is_carried_in_100_nm_grains_cm-1": {"50%": 59, "90%": 110}, "percent_of_heat_by_the_lowest_three_branches_in_100_nm_grains": 71, "lattice_thermal_diffusivity_mm2_per_s": 5.2, "isochoric_heat_capacity_MJ_per_m3_K": 1.88, "heat_carriers": {"median_free_path_nm": 110, "median_speed_km_per_s": 2.2, "median_lifetime_ps": 48, "percent_of_heat_capacity_that_carries_half_the_heat": 1.2}, "frequency_below_which_heat_is_carried_cm-1": {"50%": 46, "90%": 86}, "percent_of_heat_by_frequency_cm-1": {"0 to 40": 37, "40 to 60": 34, "60 to 80": 17, "80 to 100": 5, "100 to 120": 2, "over 120": 4}, "percent_of_heat_by_branch": {"1": 27, "2": 28, "3": 29, "4": 4, "5": 2, "6": 1, "7 to 36": 9}, "modes_that_carry_the_most_heat": [{"branch": 3, "at": "q = (1/9, 1/9, 1/9)", "equivalent_wavevectors": 8, "frequency_cm-1": 42, "speed_km_per_s": 4.0, "lifetime_ps": 74, "percent_of_heat": 3.1}, {"branch": 3, "at": "q = (0, 0, 1/9)", "equivalent_wavevectors": 2, "frequency_cm-1": 27, "speed_km_per_s": 4.5, "lifetime_ps": 130, "percent_of_heat": 2.4}, {"branch": 3, "at": "q = (0, 1/9, 1/9)", "equivalent_wavevectors": 4, "frequency_cm-1": 35, "speed_km_per_s": 4.1, "lifetime_ps": 88, "percent_of_heat": 2.2}, {"branch": 3, "at": "q = (1/9, 0, 1/9)", "equivalent_wavevectors": 4, "frequency_cm-1": 36, "speed_km_per_s": 4.2, "lifetime_ps": 85, "percent_of_heat": 2.1}, {"branch": 3, "at": "q = (1/9, 0, 0)", "equivalent_wavevectors": 2, "frequency_cm-1": 27, "speed_km_per_s": 4.5, "lifetime_ps": 120, "percent_of_heat": 2.0}, {"branch": 3, "at": "q = (1/9, 1/9, 0)", "equivalent_wavevectors": 4, "frequency_cm-1": 36, "speed_km_per_s": 4.1, "lifetime_ps": 80, "percent_of_heat": 2.0}, {"branch": 3, "at": "q = (0, 1/9, 0)", "equivalent_wavevectors": 2, "frequency_cm-1": 27, "speed_km_per_s": 4.5, "lifetime_ps": 100, "percent_of_heat": 1.8}, {"branch": 2, "at": "q = (1/9, 1/9, 1/9)", "equivalent_wavevectors": 8, "frequency_cm-1": 26, "speed_km_per_s": 2.5, "lifetime_ps": 87, "percent_of_heat": 1.5}], "heat_capacity_weighted_anharmonic_linewidth_percent_of_frequency": 0.44, "cubic_forces_at_classical_thermal_displacements_percent_of_harmonic": 15, "four_phonon_percent_of_heat_carrying_phonons_scattering": 3, "tunnelling_percent_of_conductivity": 1}, "ground_state": {"method": "r²SCAN", "program": "dft", "energy_above_hull_meV_per_atom": 0, "magnetic_order": "none"}, "notes_on_the_results": {"notes": ["The conductivity would be 3% higher without four-phonon scattering, and 1% lower in the relaxation-time approximation.", "Our own correction for the longest sound waves, which phono3py's mesh samples poorly, gives 11% of the conductivity.", "By the fitted force constants, the lowest optical mode at Γ is 81 cm⁻¹, moving the atoms mostly along c, with 50% of its kinetic energy on Pt, 38% on Sn and 12% on Se; and the lowest mode of the waves that double the cell, at q = (0, 1/2, 0), is 50 cm⁻¹, moving the atoms mostly along a, with 48% of its kinetic energy on Pt and 43% on Sn. A mode can be low because its atoms are heavy, so these shares needn't show which atom is held most loosely.", "A separate calculation of its harmonic spectrum, by frozen waves, found no imaginary mode at its own wavevectors.", "The remaining notes are on the crystal's structure and ground state.", "In r²SCAN, a gap as narrow as this crystal's is often half the real one, or less."]}, "run_times": {"this_property": ["Drawing of randomly displaced supercells: 2 s on 4 vCPUs (AMD EPYC).", "r²SCAN single point, 104 runs: from 12 s (60 atoms, 4 k-points) to 77 s (60 atoms, 18 k-points) on 16 vCPUs, summing to 39 min.", "r²SCAN single point, 18 runs (36 atoms): from 21 s (2×2×2 k-mesh) to 36 s (9 k-points) on 4 vCPUs (AMD EPYC), summing to 9.3 min.", "r²SCAN DFPT permittivity and Born charges with their ground state (12 atoms, 150 k-points, 576-point k-mesh for the density and further k-points of its own for the field's response): 4.1 min on 16 vCPUs (AMD EPYC).", "phono3py and FourPhonon, phonon Boltzmann transport with three-phonon scattering and randomly sampled four-phonon processes, after a fit of force constants to given forces (12 atoms, 729 three-phonon q-points): 4.0 min on 16 vCPUs (AMD EPYC).", "Together these used 13 vCPU-hours."]}}